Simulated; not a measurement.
{"formula": "Fr2AgSbCl6", "space_group": "Fm-3m", "property": "spin–orbit splittings at the band edges", "method": {"name": "r²SCAN with spin–orbit coupling", "program": "dft", "known_error": "In our tests on 11 semiconductors with no atom heavier than tellurium, r²SCAN's split-off energies were typically 5% under the measured ones (in Carrier and Wei, arXiv:cond-mat/0403409), while its gaps are usually too narrow, and its spin splittings have had only one test against measurement (Sakano et al., arXiv:1205.3005)."}, "notes": ["The bands, and so the gap, were made self-consistent with spin–orbit coupling, with no atom moved.", "The crystal has an inversion, which with time reversal keeps every level twofold, so no band's spins are split.", "The remaining notes are on the crystal's structure and ground state.", "Nearly all the compounds of Fr from which the hull is built are copies of like elements' compounds, so a missing competing phase is likelier than usual.", "r²SCAN+rVV10 puts Cu's and Ag's filled d levels too high, so such a compound's gap is typically 1 to 2 eV too narrow, and can close."], "structure": {"cell": {"a": 10.664}, "sites": [["Fr", "8c", 0.25, 0.25, 0.25], ["Ag", "4a", 0, 0, 0], ["Sb", "4b", 0.5, 0.5, 0.5], ["Cl", "24e", 0.2516, 0, 0]], "relaxed_in": "r²SCAN+rVV10", "starting_structure": "a guess, made by putting other elements into another crystal's structure, with its cell estimated from like compounds, by learned potentials and a fit to DFT's volumes"}, "values": {"r²SCAN_gap_without_the_coupling_eV": 1.61, "r²SCAN_gap_with_the_coupling_eV": 1.56, "valence_top_at": "X", "conduction_bottom_at": "L", "valence_spin_splitting_meV": 0, "valence_spin_splitting_coefficient_α_eV_Å": 0, "conduction_spin_splitting_meV": 0, "conduction_spin_splitting_coefficient_α_eV_Å": 0}, "ground_state": {"method": "r²SCAN+rVV10", "program": "dft", "energy_above_hull_meV_per_atom": 0, "magnetic_order": "none"}, "notes_on_the_results": {"notes": ["Without the coupling, neither edge is a threefold level that lies clear of the other bands, so no split-off energy is given."]}, "run_times": {"this_property": ["r²SCAN single point, 2 runs (10 atoms): 6 s (3×3×3 k-mesh) and 11 s (5×5×5 k-mesh) on 4 vCPUs (Intel Xeon).", "r²SCAN single point with band energies, 2 runs (10 atoms, 3×3×3 k-mesh): 10 s (bands at 14 k-points) and 11 s (bands at 22 k-points) on 4 vCPUs (Intel Xeon).", "r²SCAN+SOC single point with band energies (10 atoms, 3×3×3 k-mesh, with a search for the band edges over many further k-points): 1.9 min on 16 vCPUs (Intel Xeon).", "Together these used 33 vCPU-minutes."]}}